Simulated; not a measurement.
{"formula": "Na2Ag2NpS4", "space_group": "C2/m", "property": "electric field gradients and quadrupole couplings", "method": {"name": "r²SCAN", "program": "dft", "known_error": "In our tests on 74 crystals, none a known magnet or with a U, 83 quadrupole couplings lay typically 10% from the measured ones, but small ones can be far off, and in four salts with nearly degenerate d orbitals Fe's Mössbauer splittings were mostly 1.6 to 3 times too large."}, "notes": ["The gradients are for atoms at rest. Vzz is the tensor's principal value of largest size. A coupling is the size of eQVzz/h, for the isotope's tabulated quadrupole moment Q (Stone, IAEA, INDC(NDS)-0833, 2021). A site's number counts its element's sites in the structure's order.", "Spin–orbit coupling is left out, which can move the gradients at and beside Np. In our tests it moved some heavy elements' by next to nothing, and Bi's in Bi₂Se₃ by over half.", "The gradients are those of the magnetic state, whose order, uneven filling of the orbitals or slight distortion can give a site a gradient or an asymmetry that the structure's symmetry forbids. Where it makes a site's atoms differ, the largest is given. An NQR line leaves out the hyperfine field of that order, which would split it.", "The remaining notes are on the crystal's structure and ground state.", "A partly filled 5f shell has several states in r²SCAN, and a calculation can end in one that is up to 0.1 eV per atom above the lowest, with another gap and another ranking of the magnetic orders.", "The ground state's moments on neptunium are the spins alone, without the orbital moments that spin–orbit coupling brings. The real moments on neptunium, and their order, may be quite different, or they may vanish.", "r²SCAN puts the filled 5f levels of neptunium too high and the empty ones too low, so the real gap may be much wider than r²SCAN's.", "r²SCAN can choose the wrong magnetic order, or give one to a crystal that really has none."], "values": {"sites": {"Na": {"Vzz_1e21_V_per_m2": 0.91, "asymmetry": 0.15, "Vzz_axis": "at 83° to its shortest bond (to S)", "isotope": "23Na", "quadrupole_coupling_size_MHz": 2.3, "highest_NQR_line_MHz": 1.15}, "Ag": {"Vzz_1e21_V_per_m2": -3.56, "asymmetry": 0.43}, "Np": {"Vzz_1e21_V_per_m2": null}, "S1": {"Vzz_1e21_V_per_m2": 5.08, "asymmetry": 0.35, "isotope": "33S", "quadrupole_coupling_size_MHz": 8.52, "highest_NQR_line_MHz": 4.35}, "S2": {"Vzz_1e21_V_per_m2": 4.15, "asymmetry": 0.4, "isotope": "33S", "quadrupole_coupling_size_MHz": 6.97, "highest_NQR_line_MHz": 3.57}}}, "structure": {"cell": {"a": 14.999, "b": 4.021, "c": 7.585, "beta": 118.79}, "sites": [["Na", "4i", 0.1529, 0, 0.5466], ["Ag", "4i", 0.3257, 0, 0.0463], ["Np", "2a", 0, 0, 0], ["S", "4i", 0.2068, 0, 0.2083], ["S", "4i", 0.4863, 0, 0.7415]], "relaxed_in": "r²SCAN", "starting_structure": "a calculated one from the Alexandria database"}, "ground_state": {"method": "r²SCAN", "program": "dft", "energy_above_hull_meV_per_atom": 41, "magnetic_order": "antiferromagnetic"}, "notes_on_the_results": {"notes": ["In 10²¹ V/m², Vzz comes out as +16.4 (asymmetry 0.08) at Np. That isn't given as a value, since the f shell may be partly filled, and this calculation can't be relied on for which of its orbitals are filled."]}, "run_times": {"this_property": ["r²SCAN single point with electric field gradients (18 atoms, 5×5×5 k-mesh, spin-polarised): 5.9 min on 16 vCPUs (Intel Xeon)."]}}